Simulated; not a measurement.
{"formula": "K2CuIn3Se6", "space_group": "C2/c", "property": "the band gap in LAK, TASK, mTASK or HLE17, semilocal stand-ins for a hybrid", "method": {"name": "a meta-GGA made for gaps, starting from the crystal as relaxed in r²SCAN+rVV10", "program": "VASP 6.6.1", "settings": {"functional": "HLE17"}, "run_in": "HLE17", "in_general": "Each meta-GGA is self-consistent on the ground state's structure and magnetic order, without spin–orbit coupling. Against measured gaps, our mean signed errors for s–p semiconductors and for insulators over 4.5 eV were: TASK +0.1 and −0.5 eV, mTASK +0.4 and +0.5, LAK −0.2 and −2.4, HLE17 −0.3 and −1.7, and r²SCAN −0.6 and −2.5. All were low for oxides with empty d shells, and TASK averaged −0.7 in oxides and fluorides. VASP gives the levels, and our own scripts find the band edges. Any check in GPAW calls Libxc through a wrapper of our own for LAK and HLE17, and makes some of its PAW files afresh.", "caveats": ["HLE17's authors scaled its exchange and correlation empirically, partly to match semiconductors' measured band gaps, and this crystal may have been among those used."]}, "values": {"band_gap_in_HLE17_in_eV": 1.37, "excess_of_the_least_direct_gap_over_the_band_gap_in_HLE17_in_eV": 0}, "structure": {"cell": {"a": 11.464, "b": 11.473, "c": 21.231, "beta": 97.87}, "sites": [["K", "8f", 0.0696, 0.1747, 0.0838], ["K", "8f", 0.1538, 0.451, 0.4162], ["Cu", "8f", 0.25, 0.1869, 0.75], ["In", "4e", 0, 0.0613, 0.25], ["In", "4e", 0, 0.5647, 0.25], ["In", "8f", 0.0346, 0.1869, 0.8859], ["In", "8f", 0.2154, 0.437, 0.6138], ["Se", "8f", 0.061, 0.3217, 0.5381], ["Se", "8f", 0.1037, 0.4218, 0.1794], ["Se", "8f", 0.1247, 0.0595, 0.68], ["Se", "8f", 0.1395, 0.2042, 0.3206], ["Se", "8f", 0.1602, 0.3145, 0.82], ["Se", "8f", 0.1686, 0.0521, 0.962]], "relaxed_in": "r²SCAN+rVV10", "starting_structure": "a measured one from the Crystallography Open Database"}, "notes_on_the_results": {"notes": ["Band gap in HLE17, by VASP, on the structure that r²SCAN+rVV10 gave: 1.37 eV, direct, at Γ.", "Band gap in r²SCAN+rVV10 itself, by our DFT code in the ground state: 1.11 eV, direct, at Γ."]}, "run_times": {"this_calculation": ["VASP, HLE17 ground state and band-edge search (48 atoms, 9 k-points): 3.2 h on 16 vCPUs (AMD EPYC)."]}}